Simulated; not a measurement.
{"property": "adsorption energy", "adsorbate": "EtSH", "adsorbate_name": "ethanethiol", "adsorbate_formula": "C2H6S", "surface": "bare Cu(110)", "series": ["Adsorption of EtSH on bare Cu, changing the face"], "definition": "The energy of the slab with one adsorbate, less those of the relaxed clean slab and the free adsorbate, so that a negative one means binding. It has no zero-point, thermal or spin–orbit term.", "method": "Plane-wave PAW DFT, with a dipole correction and Gaussian smearing of 0.2 eV, extrapolated to none. r²SCAN+rVV10 relaxed the slabs at a cutoff of 570 eV with a shifted 2×2 mesh, and their energies are single points with a shifted 4×4 mesh. rev-vdW-DF2 and vdW-DF2 each relaxed the lowest structure and its references again, with no search of its own (so a looser form may be lower in it) and with the slab scaled to its own lattice, at 510 eV (570 for vdW-DF2). The free adsorbate is in a box, at Γ with 0.01 eV of smearing, relaxed from a conformer that the learned potential OrbMol chose. The DFT code's cutoffs are the middle of a smooth edge, and its single points have its search for lower electronic states. The slab's runs have no spin.", "slab": "The slab was cut from the bulk crystal, with 6 atomic layers. The lowest 2 are held at the bulk's places. Its cell has 72 Cu, and one adsorbate on one side, which is 0.93 per nm².", "search": "The learned potential PET-MAD with D3 and another learned potential proposed poses from 240 starts and 48 further moves. DFT took a few steps in 10 trials, and went on to relax 3. The search was for the whole molecule, and didn't look for its reactions, whose products may lie much lower. Starts were put in contact, so a barrier may lie between the gas and a structure here.", "known_errors": "Against 16 measured energies of NH₃ and small organic molecules on Cu, Ag, Au and Pt, r²SCAN+rVV10 failed our check. It missed them by 0.22 eV on average (31% of their mean), always binding too strongly, and changes between like cases by 0.22 eV (42%). The other methods' errors in the energies were 11% in rev-vdW-DF2, 34% in vdW-DF2 and 55% in RPBE (4 cases). Against the RPA on its own structures, on Cu, Ru, Mo and TiN, r²SCAN+rVV10 bound molecules more strongly by 0.42 eV on average (44%, in 38 cases), and atoms and radicals by 0.45 eV (12%, in 17). rev-vdW-DF2 did so by 21% and 13%. In 70 random cases, two searches that were at least as thorough as this one differed by over 0.05 eV in five (by up to 1.2 eV, or about 50%), and in a sixth only one of them found a minimum with the molecule whole. So a lower structure is missed in a few per cent or more. In 25 cases, 1.3 to 2 times the area moved the energy by 0.02 eV on average (1%), and 0.19 at most. On ten metallic faces two more held layers moved CO's and O's energies by 0.06 eV on average (2%), and by 0.13 at most.", "adsorption_energy_eV": {"r²SCAN+rVV10": -1.23, "rev-vdW-DF2": -0.98, "vdW-DF2": -0.65}, "agreement": "The 3 functionals agree on the sign. They span 0.58 eV, or 47% of r²SCAN+rVV10's value.", "log10_of_the_desorption_rate_per_s": {"about": "Only an estimate, which takes the binding energy for the barrier. Its prefactor of 1e16 per second is assumed, and could be off by two or three powers of ten. Each 0.1 eV of error in the energy is about another, and r²SCAN+rVV10 mostly binds too strongly, so the true rate is probably higher, and may lie outside the range. A reaction may come first.", "150 °C": {"r²SCAN+rVV10": 1, "range_over_the_functionals": [1, 8]}, "300 °C": {"r²SCAN+rVV10": 5, "range_over_the_functionals": [5, 10]}}, "in_r²SCAN+rVV10": {"geometry": {"about": "A bond here is a distance within 0.4 Å of the sum of two covalent radii, or 0.3 Å with H.", "binding": "Its S is bonded to 2 Cu of the surface.", "bonds_to_the_surface": {"adsorbate S (which had bonds to 1 C and 1 H) to surface Cu": {"ang": [2.24, 2.28], "bond_index_ICOBI": [0.23, 0.19]}}, "height_of_its_lowest_S_over_the_outermost_Cu_ang": 1.89, "its_most_changed_bonds_free_and_adsorbed_ang": {"S–H": [[1.343, 1.353]]}, "angles_free_and_adsorbed_deg": {"at its bonded S": [[96.6], [99.4]]}, "largest_move_in_the_slab_but_for_H_ang": {"Cu": 0.07}, "shortest_distance_to_its_periodic_images_ang": 7.42}, "parts_of_the_energy_eV": {"straining_the_slab": 0.05, "straining_the_adsorbate": 0.02, "joining_the_two_in_those_shapes": -1.3}, "rVV10's_term_within_the_whole_eV": -0.34, "bader_charges_e": {"net_on_the_adsorbate's_atoms": 0.03, "at_its_closest_bonds_before_and_after": {"adsorbate S (which had bonds to 1 C and 1 H)": [0.0, -0.08], "surface Cu": [-0.01, 0.12]}}, "dipole_of_the_free_adsorbate_debye": 1.72, "work_function_clean_and_covered_eV": [4.53, 3.52], "d_band_centre_of_the_clean_site_from_the_fermi_level_eV": {"Cu": -2.44}, "other_relaxed_structures": [{"binding": "Its S is bonded to 1 Cu of the surface.", "closest_bonds": ["adsorbate S (which had bonds to 1 C and 1 H) to surface Cu, 2.27 Å"], "energy_from_the_same_zero_eV": -1.16}], "structure": {"about": "In Å, from the slab's nearest atom, with z along the outward normal.", "cell_ang": [[10.07, 0.0, 0.0], [0.0, 10.681, 0.0], [0.0, 0.0, 27.0]], "adsorbate": ["C -0.48 -1.66 3.37", "C 0.97 -1.52 2.96", "S 1.25 -0.09 1.86", "H -0.60 -2.55 3.99", "H -0.82 -0.80 3.95", "H -1.12 -1.76 2.49", "H 1.66 -1.42 3.80", "H 1.30 -2.36 2.34", "H 1.06 0.91 2.74"], "nearest_atoms_of_the_slab": ["Cu 0.00 0.00 0.00", "Cu 2.60 -0.01 0.02", "Cu 2.56 -3.57 -0.05", "Cu 0.04 -3.58 -0.06", "Cu -2.49 -0.01 -0.06", "Cu -2.47 -3.58 -0.04", "Cu 1.30 -1.80 -1.20", "Cu 1.30 1.78 -1.21", "Cu -1.22 -1.79 -1.18", "Cu 0.04 3.55 -0.05"]}}, "as_the_other_functionals_relaxed_it": {"rev-vdW-DF2": {"lattice_longer_by_percent": 1.3, "bond_from_its_S_to_Cu_ang": 2.27}, "vdW-DF2": {"lattice_longer_by_percent": 5.4, "binding": "Its S is bonded to 1 Cu of the surface.", "bond_from_its_S_to_Cu_ang": 2.42}}, "orbital_levels_from_the_vacuum_eV": {"about": "An empty level within 1.2 eV of the vacuum is left out.", "r²SCAN+rVV10": {"free_adsorbate": {"highest_filled": -5.78}}}, "runs_below": "They are those on the slab with its adsorbate, and any that ran out of memory. The references' had like inputs, and are left out with their warnings. The first steps were stopped after six on purpose, which the DFT code can call a failure.", "run_times": ["relaxations with a learned potential, and not DFT (81 atoms): 11 s on one shared H100.", "search for poses with the learned potential PET-MAD-S 1.6.0 and D3 (81 atoms): 1,124 s on 16 vCPUs (AMD EPYC).", "r²SCAN+rVV10 first steps from several poses in the DFT code, 3 runs (81 atoms): 645 to 1,212 s each on 8 vCPUs (AMD EPYC).", "r²SCAN+rVV10 relaxation, 3 runs (81 atoms): 447 to 1,257 s each on 8 vCPUs (Intel Xeon).", "r²SCAN+rVV10 single point, 2 runs (81 atoms): 299 to 727 s each on 16 vCPUs (AMD EPYC).", "rev-vdW-DF2 relaxation (81 atoms): 442 s on 8 vCPUs (Intel Xeon).", "rev-vdW-DF2 single point (81 atoms): 122 s on 16 vCPUs (Intel Xeon).", "vdW-DF2 relaxation (81 atoms): 1,378 s on 8 vCPUs (Intel Xeon).", "vdW-DF2 single point (81 atoms): 139 s on 16 vCPUs (Intel Xeon)."]}